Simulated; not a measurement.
{"formula": "CsAg4Mn3Cl12", "space_group": "R32", "property": "orbital make-up of the electronic states", "method": {"name": "r²SCAN+U+rVV10 (U = 1.7 eV on Mn), with Löwdin's projections of the states", "program": "our DFT code", "known_error": "In our tests on eleven compounds of Cr to Ni, VASP's U, which acts on other orbitals than our DFT code's, gave the d states 1 to 9 points more of the valence edge, in one made the lowest empty state another band's, and moved the d states' centre up by up to 0.4 eV and the anion's p down by up to 0.6 in the five where those were compared, while another choice of orbitals often changes a share by 10 to 60% of itself."}, "notes": ["Our DFT code projects the states on free atoms' orbitals, made orthogonal by Löwdin's method, and our own script averages over energy, so counts and shares are approximate.", "A shell's centre is the mean energy of the middle 80% of its filled states, over all its element's atoms, and its marks are the means around their 10% and 90% points. Its count includes its share of the bonds, so a formally empty shell has one too.", "Energies are from the Fermi level, and states are counted down to −12 eV, or −17 for Cs 5p and Cl 3p. A shell may have gaps between its marks, so its centre is a mean and needn't be a level. Weight in a distant band can pull a mark far out, and the centre too.", "The U lowers the filled states of the shell that it acts on and raises the empty ones, so these figures depend on its size.", "Densities of states are of both spins, and are converged to about 5%, except beside narrow peaks and in dips. Those at the Fermi level are averaged over about 0.1 eV, so beside a steep edge they take in its tail.", "The empty d shell of Cs isn't projected on, though those of Ca, Sr and Ba are. So the other atoms' figures take in part of that weight, and can read up to about a fifth higher than they would beside one of those three.", "The rest of the states lies in shells that aren't named, such as most elements' outer s, or in no orbital, as between the atoms. Most metals' empty p shells aren't projected on, so their neighbours' counts and shares take in part of that weight.", "These states are calculated without spin–orbit coupling, which would split Cs 5p.", "The remaining notes are on the crystal's structure and ground state.", "r²SCAN+U+rVV10 can choose the wrong magnetic order, or give one to a crystal that really has none."], "caution": "The crystal's structure or ground state is in some doubt; see the notes after the results.", "structure": {"cell": {"a": 14.553, "c": 8.617}, "sites": [["Cs", "3a", 0, 0, 0], ["Ag", "3b", 0, 0, 0.5], ["Ag", "9e", 0.4276, 0, 0.5], ["Mn", "9d", 0.5698, 0, 0], ["Cl", "9e", 0.6006, 0, 0.5], ["Cl", "9e", 0.8311, 0, 0.5], ["Cl", "18f", 0.0831, 0.249, 0.1634]], "relaxed_in": "r²SCAN+U+rVV10 (U = 1.7 eV on Mn)", "starting_structure": "a calculated one from the Alexandria database"}, "values": {"filled_shells": {"Cs 5p": {"electrons_per_atom": 6.0, "centre_eV": -7.2, "lower_mark_eV": -7.3, "upper_mark_eV": -7.0}, "Ag 4d": {"electrons_per_atom": 9.9, "centre_eV": -2.09, "lower_mark_eV": -3.8, "upper_mark_eV": -0.8}, "Mn 3d": {"electrons_per_atom": 5.2, "centre_eV": -3.32, "lower_mark_eV": -4.7, "upper_mark_eV": -1.1}, "Cl 3p": {"electrons_per_atom": 5.6, "centre_eV": -2.7, "lower_mark_eV": -4.6, "upper_mark_eV": -0.8}}, "states_at_the_fermi_level_per_eV_per_atom": 0.46, "mean_states_per_eV_per_atom_in_ranges_from_the_fermi_level": {"−1.5 to 0 eV": 0.99, "−0.3 to 0 eV": 0.46, "0 to 0.3 eV": 0.17, "0 to 1.5 eV": 0.033}, "shares_at_the_fermi_level_percent": {"Cl 3p": 58, "Mn 3d": 23, "Ag 4d": 17, "the rest": 2}, "states_at_the_fermi_level_per_eV_per_atom_of_its_element": {"Ag 4d": 0.39, "Mn 3d": 0.71, "Cl 3p": 0.44}}, "ground_state": {"method": "r²SCAN+U+rVV10", "program": "our DFT code", "energy_above_hull_meV_per_atom": 98, "magnetic_order": "ferromagnetic"}, "notes_on_the_results": {"notes": ["Within 1.5 eV of the Fermi level the density of states, per eV and atom and averaged over about 0.1 eV, is highest (1.68) at −0.80 eV. Within 1.5 eV of the Fermi level it is lowest (0.000) at the upper end of that range.", "The remaining notes are on the crystal's structure and ground state.", "The crystal's relaxation moved far from the starting structure.", "The electrons with a U may settle in several states, and this is the lowest that a search found in this cell.", "The ground state's Fermi level lies about 0.1 eV below a gap of about 2.9 eV, with 1 hole between them for every 20 atoms. A functional without exact exchange, or a high symmetry, can spread out a carrier that the real crystal traps.", "The crystal comes out as a metal with its U, which suits insulators: a U favours moments, and an order of charges or orbitals that would open a gap can be missed."]}, "run_times": {"this_property": ["Our DFT code, r²SCAN+U+rVV10 single point with density of states (20 atoms, 5×5×5 k-mesh, 9×9×9 k-mesh for the density of states, spin-polarised): 1.9 min on 16 vCPUs (AMD EPYC)."]}}